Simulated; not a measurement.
{"formula": "YPd6Ge", "space_group": "P4/mmm", "property": "orbital make-up of the electronic states", "method": {"name": "r²SCAN, with Löwdin's projections of the states", "program": "our DFT code", "known_error": "In our tests on 61 crystals, our DFT code and VASP agreed within 0.05 eV on a centre and 1 point on a share nine times in ten, but another choice of orbitals often changes a share by 10 to 60% of itself, and typically moves a centre by 0.1 eV, or by 0.3 for an early metal's d and 0.7 for a metal's p."}, "notes": ["Our DFT code projects the states on free atoms' orbitals, made orthogonal by Löwdin's method, and our own script averages over energy, so counts and shares are approximate.", "A shell's centre is the mean energy of the middle 80% of its filled states, over all its element's atoms, and its marks are the means around their 10% and 90% points. Its count includes its share of the bonds, so a formally empty shell has one too.", "Energies are from the Fermi level, and states are counted down to −12 eV, or −17 for Y 4d, Ge 4s and Ge 4p. A shell may have gaps between its marks, so its centre is a mean and needn't be a level. Weight in a distant band can pull a mark far out, and the centre too.", "Densities of states are of both spins, and are converged to about 5%, except beside narrow peaks and in dips. Those at the Fermi level are averaged over about 0.1 eV, so beside a steep edge they take in its tail.", "The rest of the states lies in shells that aren't named, such as most elements' outer s, or in no orbital, as between the atoms. Most metals' empty p shells aren't projected on, so their neighbours' counts and shares take in part of that weight.", "The d shell of Y is wide enough to take in part of the neighbours' states, so its weight in the filled states and at the Fermi level can be too high."], "structure": {"cell": {"a": 4.049, "c": 7.806}, "sites": [["Y", "1a", 0, 0, 0], ["Pd", "1c", 0.5, 0.5, 0], ["Pd", "1d", 0.5, 0.5, 0.5], ["Pd", "4i", 0, 0.5, 0.2689], ["Ge", "1b", 0, 0, 0.5]], "relaxed_in": "r²SCAN", "starting_structure": "a calculated one from the Alexandria database"}, "values": {"filled_shells": {"Y 4d": {"electrons_per_atom": 2.0, "centre_eV": -2.8, "lower_mark_eV": -4.7, "upper_mark_eV": -0.9}, "Pd 4d": {"electrons_per_atom": 9.3, "centre_eV": -2.78, "lower_mark_eV": -4.6, "upper_mark_eV": -1.0}, "Ge 4s": {"electrons_per_atom": 1.5, "centre_eV": -8.64, "lower_mark_eV": -10.3, "upper_mark_eV": -1.3}, "Ge 4p": {"electrons_per_atom": 2.4, "centre_eV": -4.55, "lower_mark_eV": -5.8, "upper_mark_eV": -1.5}}, "states_at_the_fermi_level_per_eV_per_atom": 0.29, "mean_states_per_eV_per_atom_in_ranges_from_the_fermi_level": {"−1.5 to 0 eV": 1.02, "−0.3 to 0 eV": 0.5, "0 to 0.3 eV": 0.22, "0 to 1.5 eV": 0.31}, "shares_at_the_fermi_level_percent": {"Pd 4d": 57, "Ge 4p": 12, "Y 4d": 8, "Ge 4s": 1, "the rest": 23}, "states_at_the_fermi_level_per_eV_per_atom_of_its_element": {"Y 4d": 0.18, "Pd 4d": 0.22, "Ge 4s": 0.021, "Ge 4p": 0.28}}, "ground_state": {"method": "r²SCAN", "program": "our DFT code", "energy_above_hull_meV_per_atom": 60, "magnetic_order": "none"}, "notes_on_the_results": {"notes": ["Within 1.5 eV of the Fermi level the density of states, per eV and atom and averaged over about 0.1 eV, is highest (2.04) at −1.45 eV. Within 1.5 eV of the Fermi level it is lowest (0.22) at +0.15 eV."]}, "run_times": {"this_property": ["Our DFT code, r²SCAN single point with density of states (8 atoms, 405 k-points, 2,304-point k-mesh for the density of states): 16 s on 16 vCPUs (AMD EPYC)."]}}